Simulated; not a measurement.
{"formula": "LaMnNi2", "space_group": "R-3m", "property": "magnetic moments under pressure", "method": {"name": "r²SCAN, from cells of slightly less and more volume with the shape and atoms relaxed, at 0 K", "program": "dft", "known_error": "In our tests of r²SCAN on three strongly magnetic metals, the net moment's fall with pressure was within 12% of the measured one in two of them, but three times too small in YFe₂, and in 29 crystals whose d ln m/d ln V was 1 or more, another meta-GGA found no magnetic order in half, and typically differed by a factor of two in the rest."}, "notes": ["The remaining notes are on the crystal's structure and ground state.", "r²SCAN can give a metal moments that are too large, or that the real one lacks, and can choose the wrong order."], "caution": "The crystal's structure or ground state is in some doubt; see the notes after the results.", "structure": {"cell": {"a": 4.192, "c": 14.534}, "sites": [["La", "3a", 0, 0, 0], ["Mn", "3b", 0, 0, 0.5], ["Ni", "6c", 0, 0, 0.1957]], "relaxed_in": "r²SCAN", "starting_structure": "a calculated one from the Alexandria database"}, "values": {"log_moment_slope_with_log_volume": 0.45, "hydrostatic_bulk_modulus_GPa": 82.1}, "ground_state": {"method": "r²SCAN", "program": "dft", "energy_above_hull_meV_per_atom": 28, "magnetic_order": "antiferromagnetic"}, "notes_on_the_results": {"notes": ["With 2% less and more volume (steps of 0.02 in ln V), and the shape and atoms relaxed, in the same magnetic order, the pressure changes by +1.71 and −1.58 GPa, which is a bulk modulus of 82.1 GPa. Each 1% of volume changes a by 0.30% and c by 0.39%.", "The integral of the spin density's size, which is 1.17 μB per atom, changes by −0.90% when squeezed and by +0.88% when stretched, so d ln m/d ln V is 0.45.", "The remaining notes are on the crystal's structure and ground state.", "In its magnetic order, a distortion strains the crystal by up to 0.8% and shifts atoms by up to 0.02 Å, which is averaged out in the structure that is given."]}, "run_times": {"this_property": ["r²SCAN relaxation in a fixed cell, 7 runs (8 atoms, 576 k-points, spin-polarised, 3 steps): 16 to 52 s each on 16 vCPUs, summing to 3.4 min."]}}